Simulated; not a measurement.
{"formula": "Ca2MgRh4Sb3", "space_group": "P-4m2", "property": "optical response and colour of a metal", "method": {"name": "r²SCAN", "program": "dft", "known_error": "In our tests on 21 metals, its reflectance near 633 nm missed the measured one by 4 percentage points in the median, but by 19 to 28 in copper, TiN and AuAl₂, and in an earlier test by 38 in VN."}, "notes": ["The spectrum is that of independent particles, without local fields or spin–orbit coupling. The free electrons' damping isn't calculated, but taken as 0.1 eV. The transitions between bands are smeared by 0.1 eV, and their lifetimes, which would smooth peaks and dips, are left out.", "A reflectance is a flat surface's at normal incidence, and the colour is that of its mirror reflection in daylight. They and ε are means over polarisations. The film is free-standing and has that mean ε, and the sunlight is AM1.5G. The sphere is far smaller than the wavelength, and a value for a range is a mean over photon energy.", "The lowest plasmon is taken as the first energy at which ε₁ rises through zero with an ε₂ under 2, or under 5 if that zero is sharp. The strongest peak of energy loss can lie far higher. Over 8 eV ε₁ often grazes zero, so the plasmon can be many eV wide, and another zero could have counted. Its energy hasn't been tested against measurement."], "values": {"unscreened_plasma_energy_of_free_electrons_eV": 3.47, "least_unscreened_plasma_energy_over_polarisations_eV": 3.24, "polarisation_of_plasmon_and_onset": "none, as they are those of the mean ε", "lowest_plasmon_eV": 15.1, "interband_onset_eV": null, "reflectance_percent": {"450 nm": 45, "550 nm": 56, "633 nm": 55, "650 nm": 56}, "permittivity_at_633_nm": {"ε1": -2.9, "ε2": 16}, "interband_ε2": {"0.5 eV": 61, "0.75 eV": 38, "1 eV": 34, "1.25 eV": 24, "1.5 eV": 19, "2 eV": 16, "3 eV": 7.9, "5 eV": 5.2}, "plasmonic_quality_−ε1/ε2_at_633_nm": 0.19, "colour_CIELAB": {"L*": 79, "a*": -4, "b*": 9, "C*": 10}, "sunlight_absorbed_by_an_opaque_piece_percent": 42, "daylight_through_a_10_nm_film_percent": 32, "width_of_hyperbolic_range_eV": 0.0, "absorption_of_a_small_sphere_in_water_um2_per_um3": {"400 to 700 nm": 25, "700 to 1350 nm": 6.0}, "mean_interband_ε2_from_800_to_2500_nm": 33}, "structure": {"cell": {"a": 4.299, "c": 11.124}, "sites": [["Ca", "2g", 0, 0.5, 0.2495], ["Mg", "1a", 0, 0, 0], ["Rh", "1c", 0.5, 0.5, 0.5], ["Rh", "1d", 0, 0, 0.5], ["Rh", "2g", 0, 0.5, 0.8631], ["Sb", "1b", 0.5, 0.5, 0], ["Sb", "2g", 0, 0.5, 0.6336]], "relaxed_in": "r²SCAN", "starting_structure": "a calculated one from the Alexandria database"}, "ground_state": {"method": "r²SCAN", "program": "dft", "energy_above_hull_meV_per_atom": 50, "magnetic_order": "none"}, "notes_on_the_results": {"notes": ["The free electrons' plasma energy is 3.47 eV (3.6 across c and 3.2 along c). The mean ε₁ first rises through zero at 3.80 eV, but with an ε₂ of 5.9 that is too damped to count as a plasmon. The lowest zero that is sharp, or has little loss, is the plasmon at 15.10 eV.", "The mean ε₂ of the transitions between bands is already over 1 at 0.3 eV, the lowest energy that is looked at, so no onset is given. A clear window, in which it stays under 1 just above the plasmon, is looked for only where the plasmon lies under 5 eV.", "At 633 nm, depending on the polarisation, it reflects 54% across c and 57% along c, a contrast of 4 points by the unrounded values.", "The absorption of a small sphere of it in water has no strong, clear peak between 0.5 and 5 eV, but rises to 51 μm² per μm³ by 5 eV. The sphere's plasmon needs ε₁ near −3.5 and a small ε₂.", "From 4.95 eV to 5.81 eV, ε₁ is negative for one polarisation and positive for another, and that is the widest of several such stretches. But to count as hyperbolic it has to be larger in size than ε₂ in both, and no such range is 0.05 eV wide. Within that stretch it comes nearest at 5.28 eV, where ε is 2.4 + 5.2i across c and −0.74 + 5.8i along c."]}, "run_times": {"this_property": ["r²SCAN single point with independent-particle optics (10 atoms, 294 k-points, 147-point k-mesh for the optics, 163 bands, k·p interpolation between the k-points): 89 s on 4 vCPUs (AMD EPYC)."]}}